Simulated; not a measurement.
{"material": "amorphous SiO₂/largely crystalline HfO₂ with an oxide layer of 50% Be and 50% Y", "family": "dipole layers between amorphous silica and largely crystalline hafnia", "design": {"dopant": "Be", "codopant": "Y", "share": 50}, "added_cations_1e14_per_cm2": {"Be": 3.63, "Y": 3.63}, "method": "Learned potentials made this structure. NEP89 quenched the two films, and PET-MAD relaxed them, and then, with every mass set to 25 u, melted the middle of the stack at 5000 K, held it at 3200 K for 4.5 ps, cooled it to 1400 K in 9 ps and then to 100 K, and relaxed it. r²SCAN at 500 eV (PAW, Γ point, dipole correction) then relaxed it for up to 12 steps, towards 0.12 eV/Å. Atoms tagged 0 stayed where the potentials put them, and those tagged 2 moved as one body. The undoped stacks' and crystalline oxides' values were calculated beforehand in the DFT code, with the same PAW files. A threshold shift is the vacuum step of a blank, which is the same stack with a layer of HfO₂, less this stack's.", "check_against_measurements": "This method missed its check: for six elements, differences between mean shifts were 0.32 V off, where 0.25 was allowed and predicting no change gives 0.44. That supports a large change's direction, and not its size. The other quantities are unchecked. No measured shift was compared for Be. Measured with Y alone, in other stacks: −0.14 V for 0.1 nm of its oxide, and −0.22 V for 0.7 nm (Zheng et al., IEEE Transactions on Electron Devices, 2022).", "limits": "There is no silicon channel, gate metal or fixed charge, and the layer was put at the interface by hand. The potentials have no explicit long-range electrostatics. PET-MAD's energies favour large dipoles more than r²SCAN's do, so it probably exaggerates differences between layers. The slab's free faces can set its gap. The melt's height is fixed by an assumed volume for each oxide, which the added thickness mostly repeats.", "note": "This is one small glass. Its step scatters from glass to glass by 0.6 to 1.2 V, depending on the layer, so only the mean of many is a prediction. A state's shares are as the DFT code divides it among the atoms, and another division would give other shares.", "zero_of_the_shifts": "The blank only adds HfO₂ to HfO₂, which should shift nothing, yet its vacuum step lies 0.26 ± 0.05 V from that of the stack with no layer, for an unknown cause. So the zero of these shifts is unsure by about that much, and those from the blank were mostly more negative than the measured ones. This layer's mean shift is negative from the blank and positive from the stack with no layer, so the calculation doesn't show which way it moves a threshold.", "threshold_shift_of_all_cells_V": {"mean": -0.148, "standard_error": 0.07, "cells": 128, "mean_from_the_stack_with_no_layer": 0.117}, "r2SCAN": {"vacuum_step_hafnia_less_silica_eV": -2.309, "slab_gap_eV": 3.98, "highest_filled_state_shares": {"O": 0.94, "Si": 0.04, "Hf": 0.0, "Y": 0.01, "Be": 0.01}, "lowest_empty_state_shares": {"O": 0.4, "Si": 0.0, "Hf": 0.59, "Y": 0.0, "Be": 0.0}, "threshold_shift_V": 0.365, "largest_force_left_eV_per_angstrom": 0.248, "dopants": {"Be": {"effective_coordination_number": 3.11, "oxygen_bond_angstrom": 1.562, "share_of_its_oxygens_on_Si": 0.55, "share_of_its_oxygens_on_Hf": 0.36}, "Y": {"effective_coordination_number": 5.17, "oxygen_bond_angstrom": 2.246, "share_of_its_oxygens_on_Si": 0.63, "share_of_its_oxygens_on_Hf": 0.47}}, "Si_O_Si_bridges": 40, "oxygens_on_one_Si": 16, "O_O_bonds": 0}, "structure_from_the_learned_potentials": {"cell_angstrom": [10.5, 10.5, 29.0], "elements": "O O O O O Si Si O Si Si Si Si O O O O O O Si O O O Si O Si Si O Si Si O O O O O O Si O O O O Si O O O O Si Si Si O O O Si Si Si O O O O O O O Si O O O Si O O Si Si O O Hf Hf O Hf Hf O Hf O O O O O Hf O O O O Hf O O Hf Hf Hf Hf Hf O Hf O O Hf Hf O O O O O O O O Hf O O Hf O Hf O O O O O Hf O O Hf O O O O O Hf O O O O Hf O Hf O O O Hf O O O Y O Be Y O O Be Be O Y O Y O O O Be", "tags": "111000101010110100111100010011000101110011101011010100111101110001110000212121122211121111122121111122212111222222222221211111122122211121121222111111111111111111", "positions_angstrom": [[7.05, 0.703, 9.871], [1.321, 7.796, 10.144], [7.75, 7.759, 15.146], [3.056, 2.138, 5.585], [9.836, 2.84, 7.878], [6.588, 8.017, 8.834], [1.438, 5.017, 12.708], [6.633, 6.939, 7.63], [2.855, 8.175, 9.729], [5.746, 5.693, 7.142], [3.757, 7.191, 12.635], [9.728, 3.36, 6.323], [9.254, 0.031, 10.871], [3.479, 8.314, 13.805], [7.892, 8.933, 8.68], [5.105, 0.748, 11.756], [4.562, 0.267, 6.752], [6.863, 2.815, 7.818], [7.967, 6.676, 11.116], [2.791, 1.439, 14.121], [7.242, 1.027, 17.807], [6.692, 7.303, 10.312], [1.737, 2.535, 6.418], [1.404, 1.349, 7.495], [3.181, 6.99, 6.998], [0.332, 6.481, 10.184], [0.522, 5.616, 8.827], [4.098, 9.515, 7.619], [0.53, 7.762, 16.478], [7.021, 2.527, 11.998], [2.936, 9.624, 8.77], [5.341, 8.984, 8.508], [10.031, 4.957, 6.448], [0.606, 1.073, 12.587], [1.696, 6.51, 6.596], [10.237, 1.323, 11.285], [3.752, 8.017, 11.149], [5.786, 8.811, 16.734], [3.284, 7.019, 8.632], [5.412, 4.876, 8.504], [6.164, 1.59, 10.95], [0.644, 1.588, 9.952], [7.85, 5.046, 11.189], [1.871, 3.975, 7.187], [7.849, 2.027, 14.911], [6.883, 3.196, 6.223], [5.02, 5.222, 14.586], [7.696, 3.583, 14.832], [3.531, 8.483, 6.496], [2.674, 6.048, 12.444], [0.426, 2.668, 5.463], [7.513, 8.563, 13.728], [5.512, 3.273, 8.618], [0.095, 1.511, 8.45], [9.31, 7.058, 10.306], [0.461, 5.49, 11.446], [1.783, 3.479, 12.653], [8.096, 7.355, 12.659], [6.562, 4.777, 6.093], [0.123, 8.347, 15.043], [9.432, 2.772, 11.373], [8.386, 10.339, 9.462], [9.449, 0.382, 8.352], [4.343, 6.039, 6.418], [8.344, 2.953, 5.615], [8.2, 3.625, 11.924], [5.436, 2.77, 10.106], [8.572, 9.844, 13.856], [0.892, 5.282, 7.288], [4.426, 1.811, 6.376], [4.299, 2.592, 7.799], [5.72, 2.302, 5.528], [7.332, 1.767, 23.107], [0.266, 2.808, 19.391], [2.079, 0.624, 23.527], [0.226, 7.996, 19.539], [3.832, 1.774, 23.107], [5.61, 9.348, 19.672], [9.044, 0.16, 17.97], [2.076, 5.877, 23.535], [0.329, 3.027, 21.528], [9.079, 8.317, 23.476], [3.907, 6.627, 18.004], [9.914, 6.639, 16.82], [3.782, 2.778, 19.401], [5.584, 0.624, 23.53], [3.783, 4.08, 17.751], [1.925, 6.961, 16.543], [0.383, 1.247, 17.912], [7.189, 2.568, 19.394], [9.164, 9.44, 19.848], [0.327, 5.553, 21.72], [3.827, 7.027, 23.104], [2.022, 0.201, 18.352], [9.08, 9.685, 21.998], [5.587, 5.424, 18.162], [7.385, 7.976, 19.375], [8.484, 4.554, 15.898], [8.891, 5.199, 17.949], [9.153, 6.783, 19.446], [9.077, 5.875, 23.537], [0.328, 1.77, 23.108], [5.581, 9.688, 22.002], [5.666, 6.826, 19.68], [5.579, 5.88, 23.534], [2.058, 9.382, 19.902], [5.401, 1.573, 19.35], [3.605, 4.529, 14.808], [7.332, 0.302, 21.709], [5.579, 3.066, 23.482], [9.08, 3.062, 23.49], [2.078, 9.691, 21.998], [2.076, 8.318, 23.47], [0.328, 8.279, 21.518], [7.33, 7.024, 23.107], [0.328, 0.306, 21.712], [9.079, 4.434, 22.015], [7.339, 3.025, 21.528], [5.575, 8.32, 23.476], [2.063, 1.641, 19.774], [3.83, 8.279, 21.518], [2.114, 4.194, 19.822], [2.161, 5.383, 18.08], [1.845, 6.838, 19.408], [0.376, 4.29, 17.887], [5.368, 0.162, 17.518], [9.372, 0.126, 15.954], [7.334, 8.274, 21.52], [3.828, 5.552, 21.721], [3.484, 1.429, 17.655], [3.833, 0.305, 21.714], [5.579, 4.44, 22.012], [2.081, 3.065, 23.482], [9.092, 4.152, 19.787], [9.026, 1.657, 19.496], [5.042, 6.286, 13.31], [0.327, 7.026, 23.104], [3.541, 9.335, 17.774], [3.955, 8.093, 19.425], [9.078, 0.619, 23.528], [8.047, 8.902, 17.7], [7.331, 5.551, 21.721], [2.076, 4.438, 22.011], [3.831, 3.027, 21.525], [7.255, 6.578, 17.738], [0.678, 5.454, 14.058], [4.002, 7.785, 15.978], [8.436, 4.186, 13.467], [1.72, 2.032, 13.106], [9.322, 6.147, 14.53], [5.352, 6.046, 15.969], [6.07, 9.08, 13.463], [8.429, 0.676, 14.847], [7.198, 8.074, 16.606], [5.455, 4.132, 19.858], [4.394, 10.438, 13.524], [6.105, 3.97, 14.638], [3.726, 2.556, 15.624], [7.158, 3.98, 17.984], [0.532, 8.959, 17.675], [5.077, 0.788, 15.654], [9.706, 9.543, 14.923]]}, "structure_after_r2SCAN": {"cell_angstrom": [10.5, 10.5, 29.0], "elements": "O O O O O Si Si O Si Si Si Si O O O O O O Si O O O Si O Si Si O Si Si O O O O O O Si O O O O Si O O O O Si Si Si O O O Si Si Si O O O O O O O Si O O O Si O O Si Si O O Hf Hf O Hf Hf O Hf O O O O O Hf O O O O Hf O O Hf Hf Hf Hf Hf O Hf O O Hf Hf O O O O O O O O Hf O O Hf O Hf O O O O O Hf O O Hf O O O O O Hf O O O O Hf O Hf O O O Hf O O O Y O Be Y O O Be Be O Y O Y O O O Be", "tags": "111000101010110100111100010011000101110011101011010100111101110001110000212121122211121111122121111122212111222222222221211111122122211121121222111111111111111111", "positions_angstrom": [[7.037, 0.743, 9.71], [1.27, 7.807, 10.116], [7.834, 7.525, 14.909], [3.056, 2.138, 5.585], [9.836, 2.84, 7.878], [6.588, 8.017, 8.834], [1.485, 4.938, 12.542], [6.633, 6.939, 7.63], [2.799, 8.191, 9.662], [5.746, 5.693, 7.142], [3.676, 7.089, 12.385], [9.728, 3.36, 6.323], [9.157, -0.026, 10.832], [3.243, 8.153, 13.545], [7.892, 8.933, 8.68], [5.259, 0.616, 11.667], [4.562, 0.267, 6.752], [6.863, 2.815, 7.818], [7.892, 6.608, 10.972], [2.663, 1.256, 13.75], [7.241, 0.878, 17.372], [6.6, 7.278, 10.274], [1.737, 2.535, 6.418], [1.404, 1.349, 7.495], [3.181, 6.99, 6.998], [0.266, 6.508, 10.149], [0.522, 5.616, 8.827], [4.098, 9.515, 7.619], [0.659, 7.783, 16.075], [7.131, 2.458, 11.886], [2.936, 9.624, 8.77], [5.341, 8.984, 8.508], [10.031, 4.957, 6.448], [0.28, 1.106, 12.602], [1.696, 6.51, 6.596], [10.133, 1.271, 11.164], [3.73, 8.08, 11.034], [5.943, 8.648, 16.669], [3.284, 7.019, 8.632], [5.412, 4.876, 8.504], [6.216, 1.569, 10.859], [0.706, 1.4, 9.94], [7.776, 4.985, 11.001], [1.871, 3.975, 7.187], [7.9, 2.05, 14.684], [6.883, 3.196, 6.223], [5.136, 5.104, 14.156], [7.932, 3.61, 14.486], [3.531, 8.483, 6.496], [2.72, 5.864, 12.006], [0.426, 2.668, 5.463], [7.369, 8.398, 13.615], [5.512, 3.273, 8.618], [0.095, 1.511, 8.45], [9.226, 7.033, 10.171], [0.29, 5.627, 11.537], [1.642, 3.381, 12.372], [7.995, 7.273, 12.488], [6.562, 4.777, 6.093], [0.039, 8.24, 14.65], [9.405, 2.744, 10.896], [8.354, 10.34, 9.397], [9.449, 0.382, 8.352], [4.343, 6.039, 6.418], [8.344, 2.953, 5.615], [8.272, 3.573, 11.653], [5.424, 2.767, 10.112], [8.342, 9.739, 13.608], [0.892, 5.282, 7.288], [4.426, 1.811, 6.376], [4.299, 2.592, 7.799], [5.72, 2.302, 5.528], [7.291, 1.692, 22.625], [0.269, 2.722, 18.927], [2.038, 0.548, 23.045], [0.093, 7.9, 19.014], [3.79, 1.698, 22.625], [5.545, 9.323, 19.281], [9.082, 0.097, 17.516], [2.035, 5.802, 23.053], [0.288, 2.951, 21.046], [9.038, 8.241, 22.994], [3.878, 6.521, 17.593], [10.2, 6.647, 16.757], [3.736, 2.736, 18.927], [5.543, 0.548, 23.048], [3.692, 4.0, 17.247], [2.078, 7.04, 16.033], [0.404, 1.205, 17.466], [7.192, 2.499, 18.916], [9.172, 9.421, 19.407], [0.285, 5.477, 21.238], [3.786, 6.952, 22.622], [2.014, 0.119, 17.939], [9.038, 9.609, 21.516], [5.569, 5.345, 17.708], [7.292, 7.957, 18.911], [8.71, 4.61, 15.524], [8.916, 5.153, 17.584], [9.021, 6.711, 19.161], [9.036, 5.8, 23.055], [0.287, 1.694, 22.626], [5.539, 9.613, 21.52], [5.638, 6.772, 19.216], [5.538, 5.804, 23.052], [2.04, 9.301, 19.45], [5.393, 1.529, 18.886], [3.864, 4.16, 14.197], [7.29, 0.226, 21.227], [5.537, 2.99, 23.0], [9.039, 2.986, 23.008], [2.037, 9.615, 21.516], [2.035, 8.243, 22.988], [0.287, 8.203, 21.035], [7.288, 6.949, 22.625], [0.287, 0.23, 21.23], [9.038, 4.359, 21.533], [7.297, 2.949, 21.046], [5.534, 8.244, 22.994], [2.037, 1.579, 19.354], [3.789, 8.204, 21.036], [2.106, 4.156, 19.341], [2.09, 5.366, 17.571], [1.777, 6.8, 18.921], [0.359, 4.169, 17.45], [5.353, 0.067, 17.211], [9.448, 0.105, 15.514], [7.293, 8.198, 21.038], [3.787, 5.476, 21.239], [3.484, 1.344, 17.281], [3.791, 0.23, 21.232], [5.538, 4.364, 21.53], [2.04, 2.989, 23.0], [9.052, 4.064, 19.339], [9.018, 1.597, 19.022], [5.006, 6.285, 13.005], [0.286, 6.951, 22.622], [3.554, 9.259, 17.338], [3.88, 7.999, 18.964], [9.037, 0.543, 23.046], [8.295, 8.74, 17.279], [7.29, 5.476, 21.238], [2.035, 4.362, 21.529], [3.79, 2.952, 21.043], [7.284, 6.479, 17.323], [0.977, 5.378, 14.008], [4.214, 7.779, 15.551], [8.82, 4.047, 13.136], [1.549, 1.955, 12.896], [9.54, 6.122, 14.051], [5.284, 5.873, 15.602], [5.833, 8.776, 13.668], [8.417, 0.67, 14.509], [7.34, 7.887, 16.337], [5.42, 4.064, 19.37], [4.212, 10.237, 13.191], [6.473, 4.191, 14.083], [3.638, 2.356, 15.248], [7.166, 3.899, 17.493], [0.627, 9.012, 17.212], [4.945, 0.54, 15.287], [9.643, 9.476, 14.514]]}, "run_times": ["melt and quench of 2 cells with the learned potential PET-MAD, 64 runs (162 atoms): 2,547 to 5,842 s each on 4 vCPUs (AMD EPYC, Intel Xeon).", "r²SCAN relaxation, 128 runs (162 atoms): 96 to 943 s each on 16 vCPUs (AMD EPYC, Intel Xeon).", "HSE06 single point, 4 runs (162 atoms): 410 to 901 s each on 16 vCPUs (AMD EPYC, Intel Xeon)."]}